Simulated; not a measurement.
{"step": "SiH2Cl2* → SiHCl2* + H*", "covered_by": "SiCl*, 6 in the cell, or 5.4 a nm²", "face": "CoSi₂(111)", "about": "Part of a network of reactions for the thermal atomic layer deposition of CoSi2 on itself. The slab was cut from the crystal at rev-vdW-DF2's lattice (a = 5.349 Å), and is 10.7 Å thick, with its lowest 50% of atoms held and Si outermost. In rev-vdW-DF2 it had the lowest surface energy of 18 endings of 9 low-index faces that aren't polar, each in its smallest cell, at chemical potentials midway between those of the film's equilibria with its two neighbouring solids. In rev-vdW-DF2's tests of this slab with Cl, CO and an adatom, a finer k-mesh than the energies' moved an energy of adsorption by up to 0.02 eV (1.6%), a wider cell (where the site was the same) by 0.01 eV (1.2%), and more held layers by 0.09 eV (7.5%), where the percentages are of those energies' mean size.", "method": "Plane-wave PAW DFT in our DFT code. rev-vdW-DF2 made the structures and vibrations, from starts that learned potentials proposed, and r²SCAN+rVV10, optB88-vdW and RPBE are single points on those structures. optB88-vdW is close kin to rev-vdW-DF2, so their agreement shows little. RPBE has no dispersion, so it binds large fragments too weakly, to the slab and to each other. A star marks what is adsorbed. Energies are electronic, with no zero-point energy unless they say so. PET-MAD ran with D3 dispersion. The slab is Co36Si72, with its lowest 54 atoms held, in a cell of 1.12 nm² by 30 Å, with a dipole correction. Its k-mesh is 2×2 shifted for structures and 3×3 shifted for energies, which are extrapolated from a Gaussian smearing of 0.2 eV. Each energy had a search for lower electronic states. rev-vdW-DF2's also tested for a magnet, and the other methods have spin only where it found one. In a bond or a structure the slab's atoms are marked (s) and the layer's (l), and z is from the slab's highest atom under the layer alone. Atoms count as bonded within 1.22 times the sum of their covalent radii plus 0.1 Å, and hollows of different stacking aren't told apart. Wavenumbers are with the slab held still, so by the reduced mass the stretch of a bond to one of its atoms is too low, by up to about half where that atom is much the lighter. The layer is held still too, so the stretch of a heavy atom's bond to one of its light atoms can be several times too low. The layer's copies are spectators, and whatever the equation names is added to them. Every structure has that same count, which stay whole on the slab but are arranged anew, and its energy is taken against the layer alone, as its own search arranged it, which needn't be the lowest way. What is added can squeeze the spectators into the rest of a small cell, which can cost more than on a wide face at this coverage. Only a metal atom that is added, bare or in a complex, may bond to spectators, and not if one of its ligands is their like. Any other bond to one counts as another species, and so as another step. Whether such a layer would form, or last at a process's temperature, isn't tested here. Each reactant and product is at its lowest found, in a cell of its own with the whole layer. But SiH2Cl2* was sought by landing the free molecule, so a lower form may lie behind a barrier. A path may pass through such a form, and the values still count from the given one.", "the_layer_alone_in_rev-vdW-DF2": {"copies_by_their_bonds": {"Si to 1 Co and 2 Si": 6}, "contacts_of_bonding_length_between_copies": {"Si–Si": 6}}, "search": "The learned potential PET-MAD began 18 scans and 40 guesses with the bonds half made, tried tops in 160 further arrangements of the spectators, and refined the lowest. DFT tried 3 of its lowest paths, and a lower one may exist. Moves between sites, of the spectators too, are taken to be faster than the step.", "known_errors": ["Against 15 barriers of small molecules on Ru, Rh, Ir and NiAl, derived from measurements (three are those of functionals that match molecular beams, one of them RPBE), the mean absolute error was 0.41 eV (46% of the mean size) in rev-vdW-DF2, 0.50 (55%) in r²SCAN+rVV10, 0.35 (39%) in optB88-vdW and 0.16 (18%) in RPBE. On average rev-vdW-DF2 put the 7 from the gas 0.56 eV (77%) too low, the 5 splittings on the surface 0.29 eV (31%) too low and the 3 recombinations 0.28 eV (22%) too high. In rev-vdW-DF2, 29 differences between them of over 0.2 eV (0.87 on average) were 58% off, and 86% had the right sign. So rev-vdW-DF2 missed our pass mark (0.2 eV and 25%, with differences under 50% off and 85% right in sign). RPBE met it. Trends between faces are barely tested. No measured case had a halogen, a precursor or a large ligand, or was on Mo or a silicide.", "That check is of clean faces. Among spectators only two values were checked, water's binding among O on Ru and CO's barrier to burning among O on Rh (with 0.44 of a layer, against the measured 0.5), and the mean absolute error was 0.18 eV (20% of the mean size) in rev-vdW-DF2, 0.33 (37%) in r²SCAN+rVV10, 0.18 (21%) in optB88-vdW and 0.27 (30%) in RPBE. These are too few for a pass.", "A lower arrangement may exist. A fragment that is no step's reactant has seldom had such a start.", "Of 161 random states and tops on covered faces, a search twice as long from another seed found one lower by over 0.1 eV for 29 (18%), by 1.12 eV at most, and only a higher one for 25. It found one for 1 of the 2 that had none.", "In 14 random cases with no spin in the narrower cells, VASP's r²SCAN+rVV10 gave the saddles' heights over their two ends within 0.008 eV of this program's on average (1.0% of their mean size), and 0.04 eV at worst."], "outcome": "The top is a saddle that was converged on DFT's forces, with a negative curvature along its mode. DFT relaxations from its two sides gave the structures before and after it. Those could stop at 0.05 eV/Å, so either may be a shelf and no true minimum.", "top_above_the_reactants_eV": {"covered": {"rev-vdW-DF2": 0.75, "r²SCAN+rVV10": 0.7, "optB88-vdW": 0.87, "RPBE": 1.02, "range": "0.32 eV, 38% of their mean size (0.17 eV without RPBE)"}, "clean": {"rev-vdW-DF2": 0.35, "r²SCAN+rVV10": 0.26, "optB88-vdW": 0.4, "RPBE": 0.36}}, "top_above_the_free_molecule_eV": {"covered": {"rev-vdW-DF2": 0.24, "r²SCAN+rVV10": 0.19, "optB88-vdW": 0.2, "RPBE": 1.34, "range": "1.15 eV, 234% of their mean size (0.05 eV without RPBE)", "signs": "agree"}, "clean": {"rev-vdW-DF2": -0.01, "r²SCAN+rVV10": -0.1, "optB88-vdW": -0.04, "RPBE": 0.55}}, "top_above_the_products_eV": {"covered": {"rev-vdW-DF2": 1.05, "r²SCAN+rVV10": 1.17, "optB88-vdW": 1.04, "RPBE": 0.97, "range": "0.20 eV, 19% of their mean size (0.13 eV without RPBE)"}, "clean": {"rev-vdW-DF2": 1.39, "r²SCAN+rVV10": 1.54, "optB88-vdW": 1.28, "RPBE": 1.13}}, "reaction_energy_eV": {"covered": {"rev-vdW-DF2": -0.3, "r²SCAN+rVV10": -0.48, "optB88-vdW": -0.18, "RPBE": 0.04, "range": "0.52 eV, 208% of their mean size (0.30 eV without RPBE)", "signs": "differ, but only by RPBE's"}, "clean": {"rev-vdW-DF2": -1.04, "r²SCAN+rVV10": -1.28, "optB88-vdW": -0.88, "RPBE": -0.76}}, "rise_of_the_top_from_the_clean_face_eV": {"rev-vdW-DF2": 0.25, "r²SCAN+rVV10": 0.29, "optB88-vdW": 0.24, "RPBE": 0.79, "range": "0.55 eV, 140% of their mean size (0.05 eV without RPBE)", "signs": "agree"}, "rates": {"about": "By transition-state theory, at kT/h over the highest in free energy of the top and the two sides, with no tunnelling, diffusion or count of equivalent paths. Where two fragments meet, a constant is per site, and is to be multiplied by both coverages. The adsorbate's atoms vibrate harmonically on a rigid slab, with imaginary modes and those under 50 cm⁻¹ raised to that, which understates the entropy of what is loosely bound. They leave out the layer's own vibrations and the entropy of its arrangements.", "°C": [200, 300, 400], "forward": {"rev-vdW-DF2_zero_point_change_to_the_top_eV": -0.08, "rev-vdW-DF2_prefactor_over_the_top_at_300_°C_per_s": "6.3e+11", "log10_rate_constant_per_s": {"rev-vdW-DF2": [4.7, 5.9, 6.8], "r²SCAN+rVV10": [5.2, 6.4, 7.2], "optB88-vdW": [3.4, 4.9, 6.0], "RPBE": [1.8, 3.6, 4.8], "range": [3.4, 2.8, 2.4], "range_without_RPBE": [1.8, 1.5, 1.2]}}, "backward": {"rev-vdW-DF2_zero_point_change_to_the_top_eV": -0.04, "rev-vdW-DF2_prefactor_over_the_top_at_300_°C_per_s": "1.6e+13", "log10_rate_constant_per_s": {"rev-vdW-DF2": [2.5, 4.4, 5.7], "r²SCAN+rVV10": [1.1, 3.3, 4.8], "optB88-vdW": [2.5, 4.4, 5.8], "RPBE": [3.3, 5.0, 6.3], "range": [2.2, 1.7, 1.5], "range_without_RPBE": [1.4, 1.1, 1.0]}}, "from_the_gas": {"about": "Of an ideal gas that is trapped at every collision, and then either leaves or takes this step, on 15 sites a nm². It assumes a free way to where the path begins, which may be a ready hole in the layer, so the real chance may be orders of magnitude lower.", "collisions_per_site_and_s_at_10_Pa": [8000.0, 7300.0, 6700.0], "log10_chance_per_collision_if_the_way_in_is_free": {"rev-vdW-DF2": [-6.1, -5.5, -5.1], "r²SCAN+rVV10": [-5.5, -5.1, -4.7], "optB88-vdW": [-5.6, -5.2, -4.8], "RPBE": [-17.7, -15.2, -13.3], "range": [12.2, 10.1, 8.6], "range_without_RPBE": [0.6, 0.4, 0.4]}}}, "in_rev-vdW-DF2": {"apart": {"SiH2Cl2*": "it lies clear of the slab", "SiHCl2*": "Si to 1 Si", "H*": "H to 1 Co and 1 Si"}, "along_the_path": {"before": {"eV_against_the_top_on_the_structures_mesh": -0.74, "parting_Si2–H4_Å": 1.48, "bonded": "it lies clear of the slab"}, "top": {"eV_against_the_top_on_the_structures_mesh": 0.0, "parting_Si2–H4_Å": 1.7, "bonded": "Si to 1 Si; H to 1 Si"}, "after": {"eV_against_the_top_on_the_structures_mesh": -1.08, "parting_Si2–H4_Å": 3.02, "bonded": "Si to 1 Si; H to 1 Co and 1 Si"}}, "at_the_top": {"bonds_to_the_slab_Å": {"Si2–Si(s)": [2.81], "H4–Si(s)": [1.7]}, "own_bonds_Å": {"Cl1–Si2": 2.07, "Si2–H3": 1.49, "Si2–H4": 1.7, "Si2–Cl5": 2.06}, "bader_charge_e": -0.28, "bader_charges_e": {"Cl1": -0.72, "Si2": 2.39, "H3": -0.62, "H4": -0.6, "Cl5": -0.73}, "work_function_eV": {"the_layer_alone": 4.97, "with_it": 5.02}, "wavenumbers_cm-1": "670i 36 64 72 92 106 171 193 474 530 674 705 955 1349 2144", "to_the_nearest_spectators_Å": ["Si2–Cl(l) 3.61", "Cl5–Cl(l) 3.69", "Cl1–Cl(l) 3.85"], "structure_Å": "Cl1 0.00 0.00 3.84; Si2 0.98 1.21 2.49; H3 2.22 0.51 2.05; H4 0.00 0.72 1.19; Cl5 1.47 2.98 3.43; Si(s) -0.03 1.89 -0.04; Cl(l) -2.03 2.95 3.43; Cl(l) -0.24 6.25 3.35; Cl(l) 1.76 -3.38 3.31"}}, "notes": ["On the clean face, the saddle's mode hardly changes the reacting Si–H distance, so it's mainly another motion, such as a turn, a slide or an approach to the slab.", "In RPBE the reactant lies above the free molecule at this structure, so barriers and rates from that state mean little there."], "run_times": ["a search for a fragment's layers with the learned potential PET-MAD (144 atoms): 2,757 s on 16 vCPUs (AMD EPYC).", "anneals by molecular dynamics, and relaxations with a learned potential, and not DFT (120 atoms): 123 s on one shared H100.", "relaxations with a learned potential, and not DFT (120 atoms): 1 s on one shared H100.", "rev-vdW-DF2 relaxation of a slab in our DFT code, 3 runs (120 atoms): 65 to 99 s each on 16 vCPUs (AMD EPYC, Intel Xeon).", "rev-vdW-DF2 single point on a slab in our DFT code, with a search for lower electronic states, 4 runs (120 to 125 atoms): 93 to 629 s each on 16 vCPUs (AMD EPYC, Intel Xeon).", "a search for a fragment's poses with the learned potential PET-MAD (113 atoms): 356 s on 16 vCPUs (AMD EPYC).", "a search for a step's saddles with the learned potential PET-MAD, 2 runs (113 to 125 atoms): 1,928 to 5,429 s each on 16 vCPUs (AMD EPYC).", "a search for a fragment's poses among spectators with the learned potential PET-MAD (125 atoms): 771 s on 16 vCPUs (AMD EPYC).", "rev-vdW-DF2 search for a saddle and its ends in our DFT code, with the learned potential PET-MAD choosing the steps (125 atoms): 2,138 s on 16 vCPUs (Intel Xeon).", "r²SCAN+rVV10 single point on a slab in our DFT code, with a search for lower electronic states, 2 runs (120 to 125 atoms): 187 to 565 s each on 16 vCPUs (AMD EPYC, Intel Xeon).", "optB88-vdW single point on a slab in our DFT code, with a search for lower electronic states, 2 runs (120 to 125 atoms): 47 to 58 s each on 16 vCPUs (AMD EPYC).", "RPBE single point on a slab in our DFT code, with a search for lower electronic states, 2 runs (120 to 125 atoms): 144 to 191 s each on 16 vCPUs (Intel Xeon).", "rev-vdW-DF2 force constants of an adsorbate by finite differences in our DFT code (125 atoms): 930 s on 16 vCPUs (AMD EPYC)."]}